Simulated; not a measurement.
{"formula": "Ti2FeNiSb2", "space_group": "R3m", "property": "band gap under pressure", "method": {"name": "r²SCAN, from cells of slightly less and more volume with the shape and atoms relaxed, at 0 K", "program": "dft", "known_error": "In our tests of r²SCAN on nine mostly stiff crystals without moments, the gap's dE/d ln V was on average 1.0 eV from the measured one and its dE/dP 7 meV per GPa, though a soft crystal's error per GPa can be many times that."}, "notes": ["The slopes leave out spin–orbit coupling, which can change them."], "caution": "Some of these results are doubtful; see the notes after them.", "structure": {"cell": {"a": 4.176, "c": 20.228}, "sites": [["Ti", "3a", 0, 0, 0], ["Ti", "3a", 0, 0, 0.4927], ["Fe", "3a", 0, 0, 0.1182], ["Ni", "3a", 0, 0, 0.6221], ["Sb", "3a", 0, 0, 0.2447], ["Sb", "3a", 0, 0, 0.7483]], "relaxed_in": "r²SCAN", "starting_structure": "a calculated one from the Materials Project"}, "values": {"gap_slope_with_pressure_meV_per_GPa": 6.3, "gap_slope_with_log_volume_eV": -0.93, "least_direct_gap_slope_with_log_volume_eV": -0.76, "hydrostatic_bulk_modulus_GPa": 147}, "ground_state": {"method": "r²SCAN", "program": "dft", "energy_above_hull_meV_per_atom": 0, "band_gap_eV": 1.09, "band_gap_with_spin_orbit_eV": 1.09, "magnetic_order": "none"}, "notes_on_the_results": {"notes": ["With 2% less and more volume (steps of 0.02 in ln V), and the shape and atoms relaxed, the pressure changes by +3.06 and −2.80 GPa, which is a bulk modulus of 147 GPa. Each 1% of volume changes a by 0.34% and c by 0.33%.", "The r²SCAN gap changes by +19 meV when squeezed and by −18 meV when stretched, so dE/d ln V is −0.93 eV and dE/dP is 6.3 meV per GPa.", "The least direct gap changes by +15 meV when squeezed and by −15 meV when stretched, so its dE/d ln V is −0.76 eV and its dE/dP is 5.2 meV per GPa.", "A slope of under 1 eV in the volume is within the method's error, so even its sign is unsure.", "The remaining notes are on the crystal's structure and ground state.", "Without spin–orbit coupling, a narrow gap in r²SCAN of a compound of Sb, Te, Hg or Tl can be too wide as well as too narrow."]}, "run_times": {"this_property": ["r²SCAN relaxation in a fixed cell, 5 runs (6 atoms, 392 k-points): from 17 s (2 steps) to 32 s (5 steps) on 4 vCPUs (AMD EPYC), summing to 2.0 min.", "r²SCAN single point with band energies, 3 runs (6 atoms, 108 k-points, bands at 41 k-points): 9 to 10 s each on 4 vCPUs (AMD EPYC), summing to 29 s.", "Together these used 10 vCPU-minutes."]}}